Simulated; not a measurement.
{"formula": "LaCo2Ga2", "space_group": "I4/mmm", "property": "plasma frequency and Fermi velocity", "method": {"name": "r²SCAN", "program": "The DFT code and BoltzTraP2 26.3.1", "known_error": "In our tests on 28 metals, its plasma frequencies missed the measured ones by 13% in the median and were mostly too high, most of all in the magnets Fe and FeSn, at 1.7 and 2.6 times the measured."}, "notes": ["BoltzTraP2 interpolated the bands from 210 irreducible k-points. The sums over the Fermi surface are at 300 K, without spin–orbit coupling. The plasma frequency is Drude's, unscreened. All electrons are taken to have one mean free path λ, which isn't calculated. Correlations that make electrons heavier are left out.", "These are the figures of the magnetic order that is given, and can change much with that order.", "The remaining notes are on the crystal's structure and ground state.", "r²SCAN puts the magnetic metals Cr, Fe and Co too low in energy beside many of their compounds, so one that has been made can seem unstable, most of all where that element is among its competing phases.", "r²SCAN can give a metal moments that are too large, or that the real one lacks, and can choose the wrong order."], "structure": {"cell": {"a": 4.243, "c": 9.888}, "sites": [["La", "2a", 0, 0, 0], ["Co", "4d", 0, 0.5, 0.25], ["Ga", "4e", 0, 0, 0.3607]], "relaxed_in": "r²SCAN", "starting_structure": "a calculated one from the Alexandria database"}, "values": {"plasma_frequency_eV": 2.79, "rms_fermi_velocity_1e5_m_per_s": 2.96, "resistivity_times_mean_free_path_1e-16_ohm_m2": 21.0, "lowest_plasma_frequency_eV": 2.52, "highest_plasma_frequency_eV": 3.25, "resistivity_times_mean_free_path_along_best_axis_1e-16_ohm_m2": 15.7, "resistivity_times_mean_free_path_along_worst_axis_1e-16_ohm_m2": 25.3}, "ground_state": {"method": "r²SCAN", "program": "dft", "energy_above_hull_meV_per_atom": 145, "magnetic_order": "antiferromagnetic"}, "notes_on_the_results": {"notes": ["The plasma frequency is 2.52 eV in the ab plane and 3.25 along c, with a root mean square of 2.79. On their own k-mesh, these sums have 0.60 states per eV and atom at the Fermi level.", "The resistivity times λ is 25.3 × 10⁻¹⁶ Ω m² in the ab plane and 15.7 along c, with a harmonic mean of 21.0."]}, "run_times": {"this_property": ["r²SCAN single point with band energies (5 atoms, 972 k-points, bands at 89 k-points, spin-polarised): 31 s on 4 vCPUs (AMD EPYC).", "r²SCAN single point with band energies, 2 runs (5 atoms, 972 k-points, spin-polarised): 14 s (bands at 210 k-points) and 22 s (bands at 320 k-points) on 16 vCPUs (AMD EPYC).", "BoltzTraP2, band interpolation and Boltzmann transport, 2 runs (5 atoms, 10 bands): 5 s (89 irreducible k-points) and 6 s (210 irreducible k-points) on 4 vCPUs (AMD EPYC).", "Together these used 12 vCPU-minutes."]}}